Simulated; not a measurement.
{"formula": "Ba2InSbSe5", "space_group": "Cmc2_1", "property": "infrared spectrum", "method": {"name": "r²SCAN+rVV10, from the harmonic vibrations at Γ and the Born charges, with the response to a field in r²SCAN", "program": "dft", "known_error": "In our tests of r²SCAN on 200 measured infrared and Raman lines of 41 crystals, half of the frequencies were within 1.6% and nine in ten within 7%, soft ones worst, but no intensity was compared with a measurement."}, "notes": ["By symmetry, the optical modes are 9A2, seen in Raman spectra alone; and 17A1 + 8B1 + 17B2, seen in both Raman and infrared spectra.", "Only a few kinds of bond are examined in naming a mode's motion, so it may also stretch others.", "The lines are at their harmonic, transverse frequencies, and a negative one is imaginary. Stability away from Γ wasn't calculated. Intensities are areas, averaged over directions and for a mole of the formula as it's written. A relative one has the largest as 100, and is null where symmetry forbids the line. Brackets give the direction of the field that is absorbed. Only the main shares of the kinetic energy are given.", "The values leave out spin–orbit coupling.", "The remaining notes are on the crystal's structure and ground state.", "Without spin–orbit coupling, a narrow gap in r²SCAN+rVV10 of a compound of Sb, Te, Hg or Tl can be too wide as well as too narrow."], "caution": "Some of these results are doubtful; see the notes after them.", "structure": {"cell": {"a": 4.304, "b": 19.022, "c": 13.157}, "sites": [["Ba", "4a", 0, 0.1134, 0], ["Ba", "4a", 0, 0.1297, 0.3788], ["In", "4a", 0, 0.4393, 0.2418], ["Sb", "4a", 0, 0.218, 0.6658], ["Se", "4a", 0, 0.0439, 0.6306], ["Se", "4a", 0, 0.2836, 0.0252], ["Se", "4a", 0, 0.3104, 0.3213], ["Se", "4a", 0, 0.3545, 0.687], ["Se", "4a", 0, 0.4963, 0.9121]], "relaxed_in": "r²SCAN+rVV10", "starting_structure": "a measured one from the Crystallography Open Database"}, "values": {"infrared_active_lines": 42, "strongest_line_cm-1": null, "as_calculated_for_the_unstable_structure": {"strongest_line_cm-1": null, "its_intensity_km_per_mol": null, "total_intensity_km_per_mol": 2485, "highest_polar_longitudinal_frequency_cm-1": 236, "lines": [{"frequency_cm-1": -34, "symmetry": "B1 (∥ a)", "relative_intensity": 100, "raman_active": true, "kinetic_energy": "Sb 66%, Se 33%", "motion": "stretches Sb–Se"}, {"frequency_cm-1": -21, "symmetry": "A2", "relative_intensity": null, "raman_active": true, "kinetic_energy": "Sb 82%", "motion": "stretches Sb–Se"}, {"frequency_cm-1": 34, "symmetry": "A1 (∥ c)", "relative_intensity": 0, "raman_active": true, "kinetic_energy": "Se 51%, Ba 19%, Sb 16%"}, {"frequency_cm-1": 42, "symmetry": "A1 (∥ c)", "relative_intensity": 0, "raman_active": true, "kinetic_energy": "Ba 48%, Se 31%, In 20%"}, {"frequency_cm-1": 46, "symmetry": "B2 (∥ b)", "relative_intensity": 0, "raman_active": true, "kinetic_energy": "Ba 51%, Se 31%"}, {"frequency_cm-1": 50, "symmetry": "A2", "relative_intensity": null, "raman_active": true, "kinetic_energy": "Se 51%, In 42%"}, {"frequency_cm-1": 55, "symmetry": "A2", "relative_intensity": null, "raman_active": true, "kinetic_energy": "Ba 64%, Se 30%"}, {"frequency_cm-1": 55, "symmetry": "B1 (∥ a)", "relative_intensity": 0, "raman_active": true, "kinetic_energy": "In 47%, Se 34%, Ba 18%"}, {"frequency_cm-1": 57, "symmetry": "B2 (∥ b)", "relative_intensity": 0, "raman_active": true, "kinetic_energy": "Se 49%, In 31%"}, {"frequency_cm-1": 57, "symmetry": "A1 (∥ c)", "relative_intensity": 2, "raman_active": true, "kinetic_energy": "Se 41%, In 28%, Ba 24%"}, {"frequency_cm-1": 64, "symmetry": "B2 (∥ b)", "relative_intensity": 0, "raman_active": true, "kinetic_energy": "Ba 48%, Se 32%, Sb 18%"}, {"frequency_cm-1": 64, "symmetry": "A2", "relative_intensity": null, "raman_active": true, "kinetic_energy": "Ba 52%, Se 25%"}, {"frequency_cm-1": 66, "symmetry": "B1 (∥ a)", "relative_intensity": 8, "raman_active": true, "kinetic_energy": "Se 62%, Ba 18%, Sb 17%"}, {"frequency_cm-1": 67, "symmetry": "A1 (∥ c)", "relative_intensity": 7, "raman_active": true, "kinetic_energy": "Se 62%, Ba 22%"}, {"frequency_cm-1": 72, "symmetry": "A1 (∥ c)", "relative_intensity": 3, "raman_active": true, "kinetic_energy": "Ba 52%, Se 23%, Sb 20%"}, {"frequency_cm-1": 73, "symmetry": "B2 (∥ b)", "relative_intensity": 4, "raman_active": true, "kinetic_energy": "Se 43%, Ba 31%, In 23%"}, {"frequency_cm-1": 74, "symmetry": "A2", "relative_intensity": null, "raman_active": true, "kinetic_energy": "Se 70%, Ba 24%"}, {"frequency_cm-1": 75, "symmetry": "B2 (∥ b)", "relative_intensity": 3, "raman_active": true, "kinetic_energy": "Se 47%, In 30%"}, {"frequency_cm-1": 78, "symmetry": "B1 (∥ a)", "relative_intensity": 0, "raman_active": true, "kinetic_energy": "Ba 95%"}, {"frequency_cm-1": 83, "symmetry": "B2 (∥ b)", "relative_intensity": 0, "raman_active": true, "kinetic_energy": "Ba 52%, Sb 24%, Se 23%"}, {"frequency_cm-1": 87, "symmetry": "A1 (∥ c)", "relative_intensity": 3, "raman_active": true, "kinetic_energy": "Se 64%, Ba 23%"}, {"frequency_cm-1": 95, "symmetry": "A1 (∥ c)", "relative_intensity": 2, "raman_active": true, "kinetic_energy": "Ba 56%, Se 27%"}, {"frequency_cm-1": 97, "symmetry": "B2 (∥ b)", "relative_intensity": 2, "raman_active": true, "kinetic_energy": "Se 52%, Ba 32%"}, {"frequency_cm-1": 107, "symmetry": "B1 (∥ a)", "relative_intensity": 0, "raman_active": true, "kinetic_energy": "Se 97%"}, {"frequency_cm-1": 107, "symmetry": "A1 (∥ c)", "relative_intensity": 0, "raman_active": true, "kinetic_energy": "Ba 49%, Se 39%"}, {"frequency_cm-1": 108, "symmetry": "B2 (∥ b)", "relative_intensity": 8, "raman_active": true, "kinetic_energy": "Se 52%, Ba 41%"}, {"frequency_cm-1": 115, "symmetry": "A2", "relative_intensity": null, "raman_active": true, "kinetic_energy": "Se 76%, Ba 22%"}, {"frequency_cm-1": 117, "symmetry": "B2 (∥ b)", "relative_intensity": 3, "raman_active": true, "kinetic_energy": "Se 78%, Ba 20%"}, {"frequency_cm-1": 118, "symmetry": "A2", "relative_intensity": null, "raman_active": true, "kinetic_energy": "Se 81%, Ba 18%"}, {"frequency_cm-1": 119, "symmetry": "A1 (∥ c)", "relative_intensity": 9, "raman_active": true, "kinetic_energy": "Se 71%, Ba 25%"}, {"frequency_cm-1": 122, "symmetry": "B2 (∥ b)", "relative_intensity": 7, "raman_active": true, "kinetic_energy": "Se 61%, Ba 27%"}, {"frequency_cm-1": 124, "symmetry": "B1 (∥ a)", "relative_intensity": 28, "raman_active": true, "kinetic_energy": "Se 67%, Ba 32%"}, {"frequency_cm-1": 132, "symmetry": "A1 (∥ c)", "relative_intensity": 2, "raman_active": true, "kinetic_energy": "Se 45%, Ba 32%, Sb 21%"}, {"frequency_cm-1": 133, "symmetry": "A2", "relative_intensity": null, "raman_active": true, "kinetic_energy": "Se 89%", "motion": "stretches Sb–Se"}, {"frequency_cm-1": 134, "symmetry": "B1 (∥ a)", "relative_intensity": 11, "raman_active": true, "kinetic_energy": "Se 95%", "motion": "stretches Sb–Se"}, {"frequency_cm-1": 136, "symmetry": "A1 (∥ c)", "relative_intensity": 12, "raman_active": true, "kinetic_energy": "Se 80%"}, {"frequency_cm-1": 140, "symmetry": "B2 (∥ b)", "relative_intensity": 25, "raman_active": true, "kinetic_energy": "Se 74%, Ba 24%"}, {"frequency_cm-1": 146, "symmetry": "A1 (∥ c)", "relative_intensity": 2, "raman_active": true, "kinetic_energy": "Se 87%"}, {"frequency_cm-1": 154, "symmetry": "B2 (∥ b)", "relative_intensity": 1, "raman_active": true, "kinetic_energy": "Se 71%"}, {"frequency_cm-1": 156, "symmetry": "A1 (∥ c)", "relative_intensity": 9, "raman_active": true, "kinetic_energy": "Se 73%, Sb 26%", "motion": "stretches Sb–Se"}, {"frequency_cm-1": 160, "symmetry": "B2 (∥ b)", "relative_intensity": 4, "raman_active": true, "kinetic_energy": "Se 78%"}, {"frequency_cm-1": 168, "symmetry": "B2 (∥ b)", "relative_intensity": 2, "raman_active": true, "kinetic_energy": "Se 94%"}, {"frequency_cm-1": 170, "symmetry": "A1 (∥ c)", "relative_intensity": 0, "raman_active": true, "kinetic_energy": "Se 91%", "motion": "stretches In–Se"}, {"frequency_cm-1": 187, "symmetry": "A1 (∥ c)", "relative_intensity": 3, "raman_active": true, "kinetic_energy": "Se 61%, In 30%", "motion": "stretches In–Se"}, {"frequency_cm-1": 192, "symmetry": "B2 (∥ b)", "relative_intensity": 15, "raman_active": true, "kinetic_energy": "Se 57%, Sb 22%, In 19%", "motion": "stretches In–Se and Sb–Se"}, {"frequency_cm-1": 194, "symmetry": "B1 (∥ a)", "relative_intensity": 19, "raman_active": true, "kinetic_energy": "Se 64%, In 36%", "motion": "stretches In–Se"}, {"frequency_cm-1": 194, "symmetry": "A2", "relative_intensity": null, "raman_active": true, "kinetic_energy": "Se 65%, In 35%", "motion": "stretches In–Se"}, {"frequency_cm-1": 200, "symmetry": "B2 (∥ b)", "relative_intensity": 12, "raman_active": true, "kinetic_energy": "Se 62%, Sb 35%", "motion": "stretches Sb–Se"}, {"frequency_cm-1": 200, "symmetry": "A1 (∥ c)", "relative_intensity": 0, "raman_active": true, "kinetic_energy": "Se 60%, Sb 33%", "motion": "stretches Sb–Se"}, {"frequency_cm-1": 222, "symmetry": "A1 (∥ c)", "relative_intensity": 15, "raman_active": true, "kinetic_energy": "Se 50%, In 48%", "motion": "stretches In–Se"}, {"frequency_cm-1": 236, "symmetry": "B2 (∥ b)", "relative_intensity": 0, "raman_active": true, "kinetic_energy": "Se 52%, In 46%", "motion": "stretches In–Se"}]}}, "ground_state": {"method": "r²SCAN+rVV10", "program": "dft", "energy_above_hull_meV_per_atom": 0, "magnetic_order": "none"}, "notes_on_the_results": {"notes": ["The mode at 34i cm⁻¹ would give the strongest line if its frequency were real. No line or strength counts as a value, since the structure is unstable.", "The Born charges, as means over directions and each element's atoms, are 2.84 for Ba, 2.75 for In, 4.43 for Sb and −2.57 for Se. A line's dipole needn't follow from the mean Born charges, since their principal values run from 2.08 to 3.17 for In, from 2.68 to 7.21 for Sb and from −4.96 to −1.42 for Se.", "An imaginary frequency means that in r²SCAN+rVV10 the crystal would distort along that vibration. Moving the atoms along the vibration at 34i cm⁻¹ would lower the space group to Cc."]}, "run_times": {"this_property": ["r²SCAN+rVV10 finite-difference Γ-point phonons with their ground state (18 atoms, 40 k-points): 5.5 min on 16 vCPUs (AMD EPYC).", "r²SCAN DFPT permittivity and Born charges with their ground state (18 atoms, 40 k-points, further k-points of its own for the field's response): 2.2 min on 16 vCPUs (AMD EPYC).", "Together these used 2.0 vCPU-hours."]}}